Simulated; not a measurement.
{"formula": "Ti3NbO8", "space_group": "C2/m", "property": "electric field gradients and quadrupole couplings", "method": {"name": "r²SCAN+U (U = 1.4 eV on Ti)", "program": "dft", "known_error": "In our tests on 74 crystals, none a known magnet or with a U, 83 quadrupole couplings lay typically 10% from the measured ones, but small ones can be far off, and in four salts with nearly degenerate d orbitals Fe's Mössbauer splittings were mostly 1.6 to 3 times too large."}, "notes": ["The gradients are for atoms at rest. Vzz is the tensor's principal value of largest size. A coupling is the size of eQVzz/h, for the isotope's tabulated quadrupole moment Q (Stone, IAEA, INDC(NDS)-0833, 2021). A site's number counts its element's sites in the structure's order.", "The gradients are those of the magnetic state, whose order, uneven filling of the orbitals or slight distortion can give a site a gradient or an asymmetry that the structure's symmetry forbids. Where it makes a site's atoms differ, the largest is given. An NQR line leaves out the hyperfine field of that order, which would split it.", "The remaining notes are on the crystal's structure and ground state.", "r²SCAN+U can choose the wrong magnetic order, or give one to a crystal that really has none.", "A U can give moments to a compound with one d electron that really has none, as it does the metal SrVO₃, and VO₂, whose ions really pair."], "caution": "The crystal's structure or ground state is in some doubt; see the notes after the results.", "structure": {"cell": {"a": 18.656, "b": 6.01, "c": 4.665, "beta": 90.37}, "sites": [["Ti", "4e", 0.25, 0.25, 0], ["Ti", "4g", 0, 0.2426, 0], ["Ti", "4i", 0.1262, 0, 0.5067], ["Nb", "4i", 0.3761, 0, 0.5051], ["O", "4i", 0.0479, 0, 0.1942], ["O", "4i", 0.2009, 0, 0.8111], ["O", "4i", 0.2977, 0, 0.1961], ["O", "4i", 0.4514, 0, 0.8051], ["O", "8j", 0.0744, 0.2593, 0.705], ["O", "8j", 0.1758, 0.2581, 0.2982]], "relaxed_in": "r²SCAN+U (U = 1.4 eV on Ti)", "starting_structure": "a calculated one from the Alexandria database"}, "values": {"sites": {"Ti1": {"Vzz_1e21_V_per_m2": 2.31, "asymmetry": 0.43, "isotope": "49Ti", "quadrupole_coupling_size_MHz": 13.8, "highest_NQR_line_MHz": 2.9}, "Ti2": {"Vzz_1e21_V_per_m2": 2.43, "asymmetry": 0.01, "isotope": "49Ti", "quadrupole_coupling_size_MHz": 14.5, "highest_NQR_line_MHz": 3.11}, "Ti3": {"Vzz_1e21_V_per_m2": 6.17, "asymmetry": 0.19, "isotope": "49Ti", "quadrupole_coupling_size_MHz": 36.9, "highest_NQR_line_MHz": 7.87}, "Nb": {"Vzz_1e21_V_per_m2": 5.08, "asymmetry": 0.17, "Vzz_axis": "towards a neighbouring O", "isotope": "93Nb", "quadrupole_coupling_size_MHz": 39.3, "highest_NQR_line_MHz": 6.54}, "O1": {"Vzz_1e21_V_per_m2": -3.1, "asymmetry": 0.39, "isotope": "17O", "quadrupole_coupling_size_MHz": 1.92, "highest_NQR_line_MHz": 0.56}, "O2": {"Vzz_1e21_V_per_m2": -3.31, "asymmetry": 0.25, "isotope": "17O", "quadrupole_coupling_size_MHz": 2.05, "highest_NQR_line_MHz": 0.607}, "O3": {"Vzz_1e21_V_per_m2": -3.34, "asymmetry": 0.33, "isotope": "17O", "quadrupole_coupling_size_MHz": 2.07, "highest_NQR_line_MHz": 0.608}, "O4": {"Vzz_1e21_V_per_m2": -3.41, "asymmetry": 0.13, "isotope": "17O", "quadrupole_coupling_size_MHz": 2.11, "highest_NQR_line_MHz": 0.632}, "O5": {"Vzz_1e21_V_per_m2": 2.48, "asymmetry": 0.4, "isotope": "17O", "quadrupole_coupling_size_MHz": 1.54, "highest_NQR_line_MHz": 0.448}, "O6": {"Vzz_1e21_V_per_m2": 2.56, "asymmetry": 0.33, "isotope": "17O", "quadrupole_coupling_size_MHz": 1.58, "highest_NQR_line_MHz": 0.465}}}, "ground_state": {"method": "r²SCAN+U", "program": "dft", "energy_above_hull_meV_per_atom": 6, "magnetic_order": "antiferromagnetic"}, "notes_on_the_results": {"notes": ["By Löwdin's projections, Nb's d orbitals hold 3.01 electrons, and dxy + dx²−y² − (dxz + dyz)/2 − dz² is +0.03, with z along the axis of Vzz. These counts move charge from anions to cations, so they compare only between sites with like neighbours, and to about 0.03 electron. A positive imbalance makes Vzz more positive, but uneven p orbitals, which aren't counted, often outweigh it.", "The remaining notes are on the crystal's structure and ground state.", "The electrons with a U may settle in several states, and this is the lowest that a search found in this cell."]}, "run_times": {"this_property": ["r²SCAN+U single point with electric field gradients (48 atoms, 75 k-points, spin-polarised): 56 s on 16 vCPUs (AMD EPYC).", "r²SCAN+U single point (48 atoms, 75 k-points, spin-polarised): 83 s on 16 vCPUs (AMD EPYC).", "Together these used 37 vCPU-minutes."]}}